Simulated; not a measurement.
{"series": "Ru(CO)3* → Ru(CO)2* + CO*, on the clean faces of conductors", "what_changes": "the face", "about": "These values are gathered from the members' own records, and the series may have further members that aren't given here. A pair of members is compared in the methods that have both. The methods disagree on it if two put it in opposite orders, each by more than any stated margin, and it's otherwise too close to tell if one is within that margin. Signs are counted likewise. A percentage is null where the mean size is within the margin. Agreement between methods doesn't show that they're right.", "quantities": [{"quantity": "the reaction's energy, in eV", "methods_and_checks": ["Plane-wave PAW DFT. rev-vdW-DF2 made the structures and vibrations, from starts that learned potentials proposed, and r²SCAN+rVV10, optB88-vdW and RPBE are single points on those structures. optB88-vdW is close kin to rev-vdW-DF2, so their agreement shows little, and RPBE has no dispersion, so it binds large fragments too weakly. A star marks what is adsorbed. Each fragment is alone in its cell on a clean face, where a film that grows is crowded and rough. Energies are electronic, with no zero-point energy unless they say so. Against 9 binding energies of H, O and small molecules on Ru, Rh and Ir, derived from measurements, the mean absolute error was 0.33 eV (29% of the mean size) in rev-vdW-DF2, 0.49 (43%) in r²SCAN+rVV10, 0.33 (29%) in optB88-vdW and 0.29 (25%) in RPBE. In rev-vdW-DF2, all of them were too strong. RPBE's error is mostly that of NH₃ and two alkanes, which it binds too weakly or not at all. In rev-vdW-DF2, 7 differences between them of over 0.2 eV (0.61 on average) were 25% off, and 100% had the right sign. So rev-vdW-DF2 missed our pass mark (0.2 eV and 25%, with differences under 50% off and 85% right in sign). Trends between faces are barely tested. No measured case had a halogen, a precursor or a large ligand, or was on Mo or a compound. In all 26 whole reactions that were checked against tabulated enthalpies (of metal halides, carbonyls and RuO₄), all four methods put the way from the gaseous precursor to the film too far uphill, by a mean 1.6 to 1.9 eV a molecule (47% to 57% of the mean size). Their spread doesn't show this error, and how it's shared among the steps is unknown."], "members": [{"member": "CsCl-type RuSi(110)", "rev-vdW-DF2": -0.2, "r²SCAN+rVV10": -0.27, "optB88-vdW": -0.19, "RPBE": -0.26}, {"member": "Ru(0001)", "note": "Ru(CO)3* has a ligand that touches its Ru only by another atom than the usual C, which is 2.60 Å away. Ru(CO)2* has a ligand that touches its Ru only by another atom than the usual C, which is 2.55 Å away.", "rev-vdW-DF2": -0.11, "r²SCAN+rVV10": -0.18, "optB88-vdW": -0.08, "RPBE": -0.05}, {"member": "Ru(10-11)", "note": "Ru(CO)3* has a ligand that touches its Ru only by another atom than the usual C, which is 2.82 Å away.", "rev-vdW-DF2": -0.7, "r²SCAN+rVV10": -0.81, "optB88-vdW": -0.61, "RPBE": -0.59}, {"member": "Ru(10-15)", "rev-vdW-DF2": -0.32, "r²SCAN+rVV10": -0.32, "optB88-vdW": -0.2, "RPBE": -0.12}, {"member": "RuAl(100)", "rev-vdW-DF2": 0.96, "r²SCAN+rVV10": 1.18, "optB88-vdW": 0.87, "RPBE": 0.83}, {"member": "RuAl(110)", "rev-vdW-DF2": -0.23, "r²SCAN+rVV10": -0.16, "optB88-vdW": -0.3, "RPBE": -0.45}], "agreement": {"margin": 0.05, "all methods but RPBE": {"on_each_member's_sign": {"agree": 6, "disagree": 0}, "on_each_pair's_order": {"agree": 11, "disagree": 2, "too_close_to_tell": 2}}, "all methods": {"on_each_member's_sign": {"agree": 5, "disagree": 0, "too_close_to_tell": 1}, "on_each_pair's_order": {"agree": 11, "disagree": 3, "too_close_to_tell": 1}}, "r²SCAN+rVV10 against rev-vdW-DF2": {"on_each_member's_sign": {"agree": 6, "disagree": 0}, "on_each_pair's_order": {"agree": 12, "disagree": 0, "too_close_to_tell": 3}, "mean_difference": 0.00667, "mean_absolute_difference_as_percent_of_the_mean_size": 21.4, "mean_absolute_difference_in_changes_between_members_as_percent_of_their_mean_size": 23.9}, "optB88-vdW against rev-vdW-DF2": {"on_each_member's_sign": {"agree": 6, "disagree": 0}, "on_each_pair's_order": {"agree": 12, "disagree": 1, "too_close_to_tell": 2}, "mean_difference": 0.015, "mean_absolute_difference_as_percent_of_the_mean_size": 16.3, "mean_absolute_difference_in_changes_between_members_as_percent_of_their_mean_size": 17.3}, "RPBE against rev-vdW-DF2": {"on_each_member's_sign": {"agree": 5, "disagree": 0, "too_close_to_tell": 1}, "on_each_pair's_order": {"agree": 12, "disagree": 2, "too_close_to_tell": 1}, "mean_difference": -0.00667, "mean_absolute_difference_as_percent_of_the_mean_size": 31.0, "mean_absolute_difference_in_changes_between_members_as_percent_of_their_mean_size": 32.8}}}, {"quantity": "the barrier, as the rise from the reactants to the highest of them, the top and the products, in eV", "methods_and_checks": ["Plane-wave PAW DFT. rev-vdW-DF2 made the structures and vibrations, from starts that learned potentials proposed, and r²SCAN+rVV10, optB88-vdW and RPBE are single points on those structures. optB88-vdW is close kin to rev-vdW-DF2, so their agreement shows little, and RPBE has no dispersion, so it binds large fragments too weakly. A star marks what is adsorbed. Each fragment is alone in its cell on a clean face, where a film that grows is crowded and rough. Energies are electronic, with no zero-point energy unless they say so. Against 15 barriers of small molecules on Ru, Rh, Ir and NiAl, derived from measurements (three are those of functionals that match molecular beams, one of them RPBE), the mean absolute error was 0.41 eV (46% of the mean size) in rev-vdW-DF2, 0.50 (55%) in r²SCAN+rVV10, 0.35 (39%) in optB88-vdW and 0.16 (18%) in RPBE. On average rev-vdW-DF2 put the 7 from the gas 0.56 eV (77%) too low, the 5 splittings on the surface 0.29 eV (31%) too low and the 3 recombinations 0.28 eV (22%) too high. In rev-vdW-DF2, 29 differences between them of over 0.2 eV (0.87 on average) were 58% off, and 86% had the right sign. So rev-vdW-DF2 missed our pass mark (0.2 eV and 25%, with differences under 50% off and 85% right in sign). RPBE met it. Trends between faces are barely tested. No measured case had a halogen, a precursor or a large ligand, or was on Mo or a silicide. In all 26 whole reactions that were checked against tabulated enthalpies (of metal halides, carbonyls and RuO₄), all four methods put the way from the gaseous precursor to the film too far uphill, by a mean 1.6 to 1.9 eV a molecule (47% to 57% of the mean size). Their spread doesn't show this error, and how it's shared among the steps is unknown."], "members": [{"member": "CsCl-type RuSi(110)", "rev-vdW-DF2": 0.63, "r²SCAN+rVV10": 0.64, "optB88-vdW": 0.58, "RPBE": 0.46}, {"member": "Ru(0001)", "note": "On the lowest proposed path DFT couldn't converge this step's saddle, so the barrier is only an estimate, which may be too high or too low. Ru(CO)3* has a ligand that touches its Ru only by another atom than the usual C, which is 2.60 Å away. Ru(CO)2* has a ligand that touches its Ru only by another atom than the usual C, which is 2.55 Å away.", "rev-vdW-DF2": 0.21, "r²SCAN+rVV10": 0.24, "optB88-vdW": 0.23, "RPBE": 0.26}, {"member": "Ru(10-11)", "note": "Ru(CO)3* has a ligand that touches its Ru only by another atom than the usual C, which is 2.82 Å away. ", "rev-vdW-DF2": 0.04, "r²SCAN+rVV10": 0.02, "optB88-vdW": 0.0, "RPBE": 0.0}, {"member": "Ru(10-15)", "rev-vdW-DF2": 0.03, "r²SCAN+rVV10": 0.05, "optB88-vdW": 0.03, "RPBE": 0.01}, {"member": "RuAl(100)", "rev-vdW-DF2": 1.55, "r²SCAN+rVV10": 1.76, "optB88-vdW": 1.52, "RPBE": 1.77}, {"member": "RuAl(110)", "rev-vdW-DF2": 0.09, "r²SCAN+rVV10": 0.09, "optB88-vdW": 0.06, "RPBE": 0.07}], "agreement": {"margin": 0.05, "all methods but RPBE": {"on_each_member's_sign": {"agree": 4, "disagree": 0, "too_close_to_tell": 2}, "on_each_pair's_order": {"agree": 12, "disagree": 0, "too_close_to_tell": 3}}, "all methods": {"on_each_member's_sign": {"agree": 4, "disagree": 0, "too_close_to_tell": 2}, "on_each_pair's_order": {"agree": 12, "disagree": 0, "too_close_to_tell": 3}}, "r²SCAN+rVV10 against rev-vdW-DF2": {"on_each_member's_sign": {"agree": 4, "disagree": 0, "too_close_to_tell": 2}, "on_each_pair's_order": {"agree": 12, "disagree": 0, "too_close_to_tell": 3}, "mean_difference": 0.0417, "mean_absolute_difference_as_percent_of_the_mean_size": 11.4, "mean_absolute_difference_in_changes_between_members_as_percent_of_their_mean_size": 13.2}, "optB88-vdW against rev-vdW-DF2": {"on_each_member's_sign": {"agree": 4, "disagree": 0, "too_close_to_tell": 2}, "on_each_pair's_order": {"agree": 12, "disagree": 0, "too_close_to_tell": 3}, "mean_difference": -0.0217, "mean_absolute_difference_as_percent_of_the_mean_size": 6.7, "mean_absolute_difference_in_changes_between_members_as_percent_of_their_mean_size": 5.0}, "RPBE against rev-vdW-DF2": {"on_each_member's_sign": {"agree": 4, "disagree": 0, "too_close_to_tell": 2}, "on_each_pair's_order": {"agree": 13, "disagree": 0, "too_close_to_tell": 2}, "mean_difference": 0.00333, "mean_absolute_difference_as_percent_of_the_mean_size": 20.4, "mean_absolute_difference_in_changes_between_members_as_percent_of_their_mean_size": 23.4}}}]}